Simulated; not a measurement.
{"material": "YAg on InP(001)", "family": "metallic compounds on III–V and II–VI semiconductors", "design": {"semiconductor": "InP", "face": "(001)", "contact": "YAg"}, "name": "YAg on InP(001)", "semiconductor": "InP", "semiconductor_face": "(001)", "contact": "YAg", "contact_structure": "relaxed from COD 1509564", "contact_space_group": "Pm-3m", "spin": "none, so any magnetic order is left out", "terminating_element": null, "segregated_element": null, "method": "Periodic cells of alternating semiconductor and contact, each with two interfaces and its own orientation of the contact, which takes the strain. The learned potential PET-MAD chose each cell's endings and arrangement. Our DFT code then relaxed all but the semiconductor's middle in r²SCAN (PAW, 480 eV). A barrier joins r²SCAN's Fermi level to the bulk's HSE06 band edges through the electrostatic potential in that middle, with spin–orbit coupling in the valence edge. It and the interface energy are means of the cell's two interfaces. The interface energy is against the bulk semiconductor and the strained contact, whose strain energy is the learned potential's, at the chemical potentials given, and against the pure element for any added atoms. A relaxation has settled once its forces are under 0.12 eV/Å and the next step promises under 0.03 eV, or once they are under 0.35 eV/Å and two steps have gained under 0.03 eV.", "check_against_measurements": {"summary": "This method failed its comparison with measurements on such contacts. Against 47 published barriers of cleanly laid contacts on III–V crystals, nearly all pure metals and two on an antimony-covered face, it was 0.30 eV off (root mean square), and 0.19 eV too low on average. The difference between two contacts on one crystal was 0.22 eV off, which is worse than the 0.17 eV of predicting none, though the difference between two semiconductors under one metal did beat that. These compounds, the ordered alloys and interface energies are unchecked. So these values are this method's, and aren't known to be a real contact's.", "properties": {}}, "notes": ["every interface is clean and at 0 K; the search lets the outer 3 to 4 Å of each crystal mix, which for a reactive metal can take up most or all of the contact, as that may be only 11 Å thick", "the search is short and can miss the lowest arrangement, and the barriers have no image lowering or band bending", "the k-mesh is shifted to leave out the zone's centre, so states at a band's very edge aren't sampled; a negative barrier means that the Fermi level lies in the band, and its size is rough", "VASP supplied the band edges' small steps from the k-mesh to the true extrema, and the spin–orbit shift"], "caution": "Some of these results are doubtful; see the notes after them.", "electron_barrier_eV": -0.13, "hole_barrier_eV": 1.46, "hse06_band_gap_eV": 1.34, "interface_energy_J_per_m2": -1.67, "values_are": "means over the cells", "cells_without_a_result": 0, "barrier_standard_error_eV": 0.14, "barrier_standard_error_is": "from the 0.14 eV by which such a contact's cells usually scatter", "chemical_potentials_against_the_elements_eV": {"In": -0.38, "P": -0.38, "Y": -0.34, "Ag": -0.34}, "cells": [{"contact_face": "(100)", "contact_strains_percent": [3.0, 3.0], "area_angstrom2": 69.7, "formula": "Ag20In32P38Y27", "electron_barrier_eV": -0.13, "hole_barrier_eV": 1.46, "interface_energy_J_per_m2": -1.67, "rough_electron_barriers_at_the_semiconductors_upper_and_lower_faces_from_the_field_in_its_middle_eV": [-0.22, -0.03], "k_mesh": [4, 4, 1], "largest_force_eV_per_angstrom": 0.107, "relaxation_settled": true, "thickest_mixed_layer_angstrom": 4.0, "contact_atoms": 47, "contact_atoms_over_3.6_angstrom_from_the_semiconductors": 24, "structure_from_the_learned_potential": {"lattice_angstrom": [[8.349, 0.0, 0.0], [0.0, 8.349, 0.0], [-0.343, 0.711, 41.553]], "species": ["Ag", "Ag", "Ag", "Ag", "Ag", "P", "Y", "Y", "Y", "Y", "P", "P", "P", "P", "Y", "In", "Y", "In", "In", "In", "P", "P", "P", "P", "In", "In", "In", "In", "P", "P", "P", "P", "In", "In", "In", "In", "P", "P", "P", "P", "In", "In", "In", "In", "P", "P", "P", "P", "In", "In", "In", "In", "P", "P", "P", "P", "In", "In", "In", "In", "P", "P", "P", "P", "In", "In", "In", "In", "P", "P", "P", "P", "In", "In", "In", "In", "Y", "P", "P", "P", "P", "P", "Y", "Y", "Y", "Y", "Y", "Ag", "Ag", "Ag", "Ag", "Ag", "Y", "Y", "Y", "Y", "Y", "Ag", "Ag", "Ag", "Ag", "Ag", "Y", "Y", "Y", "Y", "Y", "Ag", "Ag", "Ag", "Ag", "Ag", "Y", "Y", "Y", "Y", "Y"], "cartesian_positions_angstrom": [[7.666, 2.236, -15.823], [3.294, 4.09, -15.605], [5.2, 0.555, -15.749], [1.381, 6.434, -15.139], [6.73, 5.205, -15.404], [0.96, 0.625, -14.76], [0.875, 3.665, -13.806], [5.48, 2.717, -13.498], [3.922, 5.938, -13.25], [7.245, 7.75, -13.3], [4.483, 0.17, -13.332], [6.504, 5.166, -12.663], [1.261, 6.186, -12.258], [7.783, 1.838, -11.97], [1.97, 0.497, -12.001], [3.193, 3.281, -11.39], [8.267, 4.187, -10.665], [5.541, 6.139, -10.317], [5.648, 1.982, -10.314], [2.697, 6.269, -10.014], [2.11, 4.048, -8.894], [2.132, 0.216, -9.075], [6.211, 8.249, -8.939], [6.262, 4.111, -8.772], [4.132, 4.156, -7.264], [4.124, 8.373, -7.441], [0.025, 4.175, -7.241], [0.06, 8.353, -7.572], [4.163, 6.301, -5.918], [4.178, 2.047, -5.889], [0.013, 6.335, -5.939], [0.004, 2.019, -5.934], [6.262, 2.087, -4.428], [6.262, 6.262, -4.428], [2.087, 2.087, -4.428], [2.087, 6.262, -4.428], [6.262, 4.174, -2.952], [6.262, 0.0, -2.952], [2.087, 4.174, -2.952], [2.087, 0.0, -2.952], [0.0, 8.349, -1.476], [0.0, 4.174, -1.476], [4.174, 8.349, -1.476], [4.174, 4.174, -1.476], [0.0, 2.087, 0.0], [0.0, 6.262, 0.0], [4.174, 2.087, 0.0], [4.174, 6.262, 0.0], [2.087, 6.262, 1.476], [2.087, 2.087, 1.476], [6.262, 6.262, 1.476], [6.262, 2.087, 1.476], [2.087, 0.0, 2.952], [2.087, 4.174, 2.952], [6.262, 0.0, 2.952], [6.262, 4.174, 2.952], [4.174, 4.174, 4.428], [4.174, 8.349, 4.428], [0.0, 4.174, 4.428], [0.0, 0.0, 4.428], [4.189, 6.265, 5.919], [4.228, 2.075, 5.932], [-0.015, 6.256, 5.919], [-0.054, 2.098, 5.932], [6.261, 2.091, 7.508], [6.26, 6.263, 7.401], [2.087, 2.089, 7.27], [2.087, 6.257, 7.335], [6.467, 8.318, 8.963], [6.056, 4.211, 8.966], [2.155, 0.054, 8.871], [2.019, 4.115, 8.881], [4.345, 7.906, 10.27], [8.18, 4.623, 10.274], [0.175, 7.458, 10.376], [4.0, 5.068, 10.379], [2.082, 2.075, 10.924], [4.394, 1.234, 12.356], [8.13, 2.959, 12.364], [1.204, 8.131, 12.706], [2.968, 4.407, 12.712], [6.263, 6.271, 13.074], [6.976, 0.516, 13.351], [5.547, 3.675, 13.362], [3.707, 7.037, 13.401], [0.467, 5.5, 13.415], [2.091, 2.092, 14.08], [2.896, 4.707, 15.575], [1.291, 7.823, 15.586], [7.829, 2.888, 15.565], [4.699, 1.283, 15.58], [6.261, 6.263, 15.628], [2.099, 2.09, 17.47], [7.149, 0.42, 17.251], [3.748, 7.141, 17.263], [0.427, 5.373, 17.258], [5.396, 3.754, 17.244], [4.643, 1.251, 19.051], [1.252, 7.922, 19.124], [6.256, 6.278, 18.931], [2.922, 4.621, 19.117], [7.92, 2.888, 19.108], [2.126, 2.101, 20.988], [7.106, 0.396, 20.831], [3.781, 7.118, 20.817], [0.372, 5.417, 20.767], [5.44, 3.761, 20.756], [4.717, 1.144, 22.749], [1.288, 7.898, 22.543], [6.2, 6.371, 22.606], [2.847, 4.716, 22.525], [7.887, 2.767, 22.654], [2.099, 2.099, 24.69], [7.334, 0.221, 24.496], [3.733, 7.135, 24.421], [0.35, 5.28, 24.202], [5.203, 3.86, 24.148]]}, "structure_relaxed_in_r2scan": {"lattice_angstrom": [[8.349, 0.0, 0.0], [0.0, 8.349, 0.0], [-0.354, 0.726, 41.562]], "species": ["Ag", "Ag", "Ag", "Ag", "Ag", "P", "Y", "Y", "Y", "Y", "P", "P", "P", "P", "Y", "In", "Y", "In", "In", "In", "P", "P", "P", "P", "In", "In", "In", "In", "P", "P", "P", "P", "In", "In", "In", "In", "P", "P", "P", "P", "In", "In", "In", "In", "P", "P", "P", "P", "In", "In", "In", "In", "P", "P", "P", "P", "In", "In", "In", "In", "P", "P", "P", "P", "In", "In", "In", "In", "P", "P", "P", "P", "In", "In", "In", "In", "Y", "P", "P", "P", "P", "P", "Y", "Y", "Y", "Y", "Y", "Ag", "Ag", "Ag", "Ag", "Ag", "Y", "Y", "Y", "Y", "Y", "Ag", "Ag", "Ag", "Ag", "Ag", "Y", "Y", "Y", "Y", "Y", "Ag", "Ag", "Ag", "Ag", "Ag", "Y", "Y", "Y", "Y", "Y"], "cartesian_positions_angstrom": [[7.665, 2.22, -15.794], [3.285, 4.094, -15.612], [5.171, 0.487, -15.713], [1.375, 6.404, -15.136], [6.755, 5.188, -15.42], [0.976, 0.594, -14.745], [0.874, 3.654, -13.804], [5.47, 2.749, -13.485], [3.941, 5.955, -13.275], [7.229, 7.777, -13.339], [4.498, 0.213, -13.264], [6.509, 5.199, -12.645], [1.29, 6.172, -12.262], [7.759, 1.825, -11.957], [1.974, 0.501, -12.028], [3.184, 3.306, -11.395], [8.279, 4.17, -10.7], [5.52, 6.156, -10.329], [5.64, 1.957, -10.331], [2.66, 6.296, -10.013], [2.121, 4.063, -8.878], [2.125, 0.26, -9.052], [6.202, 8.25, -8.913], [6.273, 4.113, -8.79], [4.157, 4.159, -7.295], [4.121, 8.375, -7.444], [0.025, 4.17, -7.255], [0.052, 8.348, -7.577], [4.161, 6.296, -5.905], [4.174, 2.056, -5.877], [0.013, 6.33, -5.922], [0.002, 2.014, -5.916], [6.262, 2.087, -4.428], [6.262, 6.262, -4.428], [2.087, 2.087, -4.428], [2.087, 6.262, -4.428], [6.262, 4.174, -2.952], [6.262, 0.0, -2.952], [2.087, 4.174, -2.952], [2.087, 0.0, -2.952], [0.0, 8.349, -1.476], [0.0, 4.174, -1.476], [4.174, 8.349, -1.476], [4.174, 4.174, -1.476], [0.0, 2.087, 0.0], [0.0, 6.262, 0.0], [4.174, 2.087, 0.0], [4.174, 6.262, 0.0], [2.087, 6.262, 1.476], [2.087, 2.087, 1.476], [6.262, 6.262, 1.476], [6.262, 2.087, 1.476], [2.087, 0.0, 2.952], [2.087, 4.174, 2.952], [6.262, 0.0, 2.952], [6.262, 4.174, 2.952], [4.174, 4.174, 4.428], [4.174, 8.349, 4.428], [0.0, 4.174, 4.428], [0.0, 0.0, 4.428], [4.182, 6.266, 5.905], [4.236, 2.078, 5.912], [-0.004, 6.258, 5.905], [-0.058, 2.098, 5.913], [6.263, 2.088, 7.528], [6.263, 6.262, 7.404], [2.089, 2.087, 7.27], [2.088, 6.262, 7.365], [6.477, 8.305, 8.939], [6.053, 4.219, 8.942], [2.149, 0.059, 8.865], [2.029, 4.117, 8.866], [4.357, 7.914, 10.273], [8.172, 4.611, 10.279], [0.164, 7.453, 10.405], [4.013, 5.073, 10.399], [2.095, 2.086, 10.926], [4.416, 1.225, 12.33], [8.127, 2.948, 12.338], [1.2, 8.11, 12.73], [2.989, 4.416, 12.729], [6.272, 6.265, 12.958], [6.976, 0.504, 13.407], [5.563, 3.678, 13.391], [3.724, 7.044, 13.442], [0.465, 5.48, 13.447], [2.108, 2.085, 14.096], [2.876, 4.715, 15.572], [1.313, 7.816, 15.569], [7.844, 2.883, 15.618], [4.707, 1.278, 15.651], [6.257, 6.284, 15.544], [2.103, 2.088, 17.472], [7.17, 0.413, 17.215], [3.752, 7.148, 17.219], [0.42, 5.374, 17.204], [5.389, 3.771, 17.185], [4.694, 1.269, 18.978], [1.254, 7.912, 19.159], [6.259, 6.262, 18.931], [2.933, 4.632, 19.118], [7.887, 2.885, 19.049], [2.122, 2.101, 21.042], [7.118, 0.411, 20.839], [3.776, 7.128, 20.816], [0.376, 5.413, 20.751], [5.444, 3.75, 20.754], [4.727, 1.158, 22.764], [1.288, 7.863, 22.512], [6.203, 6.359, 22.618], [2.842, 4.738, 22.514], [7.851, 2.747, 22.682], [2.085, 2.088, 24.722], [7.339, 0.241, 24.523], [3.718, 7.127, 24.405], [0.346, 5.247, 24.232], [5.181, 3.841, 24.203]]}}], "notes_on_the_results": {"notes": ["in cell 1 the two interfaces together are rich in the semiconductor's anions, as the search could choose among a face's endings and add atoms; a real contact with fewer to draw on could have another barrier", "the chemical potentials given are in the middle of the range that the two crystals allow; the search could add or remove atoms at those, as if from a reservoir, and the interface energy includes what that gained; had the two crystals been their only source, with pure elements left over, the same cells would give about −1.1 J/m², or less if those elements reacted in turn", "at electron barriers under 0.09 eV the Fermi level is inside r²SCAN's own conduction band, whose electrons may hold the barrier up", "in its cell the two crystals have mixed, so the interface isn't abrupt: the barrier there is that of the mixed layer found, and not of the contact's own crystal and face, and the interface energy includes the heat of that reaction, as far as this thin cell and short search let it go"]}, "run_times": ["structure search with the learned potential PET-MAD (117 atoms): 969 s on 16 vCPUs (AMD EPYC).", "r²SCAN relaxation in our DFT code (117 atoms): 82 s on 16 vCPUs (AMD EPYC).", "r²SCAN single point in our DFT code (117 atoms): 497 s on 16 vCPUs (AMD EPYC)."]}